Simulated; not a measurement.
{"property": "adsorption energy", "adsorbate": "CoCp(CO)2", "adsorbate_name": "dicarbonyl(cyclopentadienyl)cobalt", "adsorbate_formula": "C7H5CoO2", "surface": "bare Ir(111)", "series": ["Adsorption of compounds of Co on bare Ir(111), changing the ligands", "Adsorption of CoCp(CO)2 on the close-packed faces of bare metals, changing the metal"], "definition": "The energy of the slab with one adsorbate, less those of the relaxed clean slab and the free adsorbate, so that a negative one means binding. It has no zero-point, thermal or spin–orbit term.", "method": "Plane-wave PAW DFT in our DFT code, with a dipole correction and Gaussian smearing of 0.2 eV, extrapolated to none. r²SCAN+rVV10 relaxed the slabs at a cutoff of 570 eV with a shifted 2×2 mesh, and their energies are single points with a shifted 3×3 mesh. rev-vdW-DF2 and vdW-DF2 each relaxed the lowest structure and its references again, with no search of its own (so a looser form may be lower in it) and with the slab scaled to its own lattice, at 510 eV (570 for vdW-DF2). VASP 6.6.1 repeated the main single points at 600 eV, from two starts of the spins and with a free moment. Its slabs had real-space projectors, and each of their starts began with a rough run in RPBE. The free adsorbate is in a box, at Γ with 0.01 eV of smearing, relaxed from a conformer that the learned potential OrbMol chose. Our DFT code's cutoffs are the middle of a smooth edge, and its single points have its search for lower electronic states. The slab's runs have no spin, and that with the adsorbate was tested for a magnetic state.", "slab": "The slab was cut from the bulk crystal, with 4 atomic layers. The lowest 2 are held at the bulk's places. Its cell has 64 Ir, and one adsorbate on one side, which is 0.98 per nm².", "search": "The learned potential PET-MAD with D3 and another learned potential proposed poses from 240 starts and 48 further moves. DFT took a few steps in 17 trials, and went on to relax 4. The search was for the whole molecule, and didn't look for its reactions, whose products may lie much lower. A further search with PET-MAD, from 80 more starts, let the molecule's ligands slip on its metal, and DFT's trials include its best whole poses. Starts were put in contact, so a barrier may lie between the gas and a structure here.", "known_errors": "Against 16 measured energies of NH₃ and small organic molecules on Cu, Ag, Au and Pt, r²SCAN+rVV10 failed our check. It missed them by 0.22 eV on average (31% of their mean), always binding too strongly, and changes between like cases by 0.22 eV (42%). The other methods' errors in the energies were 11% in rev-vdW-DF2, 34% in vdW-DF2 and 55% in RPBE (4 cases). None of those adsorbates had Co. Against the RPA on its own structures, on Cu, Ru, Mo and TiN, r²SCAN+rVV10 bound molecules more strongly by 0.42 eV on average (44%, in 38 cases), and atoms and radicals by 0.45 eV (12%, in 17). rev-vdW-DF2 did so by 21% and 13%. In 70 random cases, two searches that were at least as thorough as this one differed by over 0.05 eV in five (by up to 1.2 eV, or about 50%), and in a sixth only one of them found a minimum with the molecule whole. So a lower structure is missed in a few per cent or more. In 25 cases, 1.3 to 2 times the area moved the energy by 0.02 eV on average (1%), and 0.19 at most. On ten metallic faces two more held layers moved CO's and O's energies by 0.06 eV on average (2%), and by 0.13 at most. ", "doubts": ["Some of these results are doubtful; see the notes after them."], "adsorption_energy_eV": {"r²SCAN+rVV10": -2.91, "rev-vdW-DF2": -2.45, "vdW-DF2": null, "r²SCAN+rVV10 in VASP": -2.92}, "why_null": {"vdW-DF2": "It didn't keep this form in that functional. It is split into C5H5Co (bonded to the surface's Ir) and 2 × CO (bonded to the surface's Ir). Within the adsorbate 2 Co–C bonds opened."}, "lower_product_from_another_start": {"about": "So in r²SCAN+rVV10 the whole adsorbate is at best metastable. The barrier to this wasn't calculated and may be high, and other products may lie lower.", "binding": "It is split into C5H5Co (bonded to the surface's Ir) and 2 × CO (bonded to the surface's Ir). Within the adsorbate 2 Co–C bonds opened.", "energy_from_the_same_zero_eV": {"r²SCAN+rVV10": -4.48, "rev-vdW-DF2": -3.9}}, "in_r²SCAN+rVV10": {"geometry": {"about": "A bond here is a distance within 0.4 Å of the sum of two covalent radii, or 0.3 Å with H.", "binding": "1 of its C is bonded to 1 Ir of the surface; its Co is bonded to 2 Ir of the surface; 1 of its C is bonded to 3 Ir of the surface; 1 of its O is bonded to 1 Ir of the surface.", "bonds_to_the_surface": {"adsorbate C (which had bonds to 1 Co and 1 O) to surface Ir": {"ang": [1.91, 2.11, 2.12, 2.53], "bond_index_ICOBI": [0.81, 0.56, 0.47, 0.08]}, "adsorbate Co (which had bonds to 7 C) to surface Ir": {"ang": [2.5, 2.98], "bond_index_ICOBI": [0.29, 0.14]}, "adsorbate O (which had bonds to 1 C) to surface Ir": {"ang": [2.19], "bond_index_ICOBI": [0.29]}}, "height_of_its_lowest_C_over_the_outermost_Ir_ang": 1.58, "its_most_changed_bonds_free_and_adsorbed_ang": {"Co–C": [[1.714, 2.03], [1.716, 1.933], [2.092, 2.159], [2.091, 2.048]], "C–O": [[1.15, 1.265], [1.15, 1.172]], "C–C": [[1.405, 1.425], [1.441, 1.424], [1.437, 1.421], [1.423, 1.429]]}, "largest_move_in_the_slab_but_for_H_ang": {"Ir": 0.24}, "shortest_distance_to_its_periodic_images_ang": 5.57}, "parts_of_the_energy_eV": {"straining_the_slab": 0.43, "straining_the_adsorbate": 3.35, "between_its_periodic_images_without_the_slab": -0.01, "joining_the_two_in_those_shapes": -6.68}, "rVV10's_term_within_the_whole_eV": -0.92, "bader_charges_e": {"net_on_the_adsorbate's_atoms": -0.27, "at_its_closest_bonds_before_and_after": {"adsorbate O (which had bonds to 1 C)": [-1.19, -1.11], "adsorbate Co (which had bonds to 7 C)": [0.67, 0.69], "adsorbate C (which had bonds to 1 Co and 1 O)": [0.97, 0.88], "surface Ir": [-0.07, 0.05]}}, "dipole_of_the_free_adsorbate_debye": 3.1, "work_function_clean_and_covered_eV": [5.63, 4.63], "d_band_centre_of_the_clean_site_from_the_fermi_level_eV": {"Ir": -2.32}, "structure": {"about": "In Å, from the slab's nearest atom, with z along the outward normal.", "cell_ang": [[10.844, 0.0, 0.0], [-5.422, 9.391, 0.0], [0.0, 0.0, 28.0]], "adsorbate": ["Co -1.09 1.27 2.00", "C -1.01 1.11 4.04", "C -1.74 2.28 3.66", "C -2.89 1.86 2.93", "C -2.89 0.44 2.85", "C -1.72 -0.02 3.52", "H -0.08 1.08 4.57", "H -1.45 3.30 3.85", "H -3.63 2.53 2.49", "H -3.66 -0.17 2.41", "H -1.41 -1.05 3.59", "C -0.07 2.80 1.38", "O -0.02 3.96 1.86", "C 0.48 -0.01 1.85", "O 1.18 -0.39 2.71"], "nearest_atoms_of_the_slab": ["Ir 0.00 0.00 0.00", "Ir 1.35 2.41 -0.13", "Ir -1.44 2.42 -0.20", "Ir -0.01 4.81 -0.17", "Ir -2.73 0.06 -0.19", "Ir -4.12 2.43 -0.24", "Ir 2.73 0.07 -0.23", "Ir -5.45 0.07 -0.23", "Ir 1.34 -2.32 -0.23", "Ir -4.10 -2.26 -0.23", "Ir 2.70 4.77 -0.23", "Ir -2.76 4.77 -0.24", "Ir -1.39 -2.31 -0.22", "Ir -0.03 3.19 -2.39"]}}, "as_the_other_functionals_relaxed_it": {"rev-vdW-DF2": {"lattice_longer_by_percent": 0.6, "bond_from_its_C_to_Ir_ang": 1.93}}, "orbital_levels_from_the_vacuum_eV": {"about": "An empty level within 1.2 eV of the vacuum is left out.", "r²SCAN+rVV10": {"free_adsorbate": {"highest_filled": -5.24, "lowest_empty": -2.22}}}, "notes_on_the_results": {"doubts": ["It counts as whole, but has 1 Co–C bond stretched by over 18%, and so has gone part of the way to a reaction."]}, "runs_below": "They are those on the slab with its adsorbate, and any that ran out of memory. The references' had like inputs, and are left out with their warnings. The first steps were stopped after six on purpose, which our DFT code can call a failure.", "run_times": ["relaxations with a learned potential, and not DFT (79 atoms): 40 s on one shared H100.", "search for poses with the learned potential PET-MAD-S 1.6.0 and D3, 2 runs (79 atoms): 1,116 to 1,208 s each on 16 vCPUs (AMD EPYC).", "r²SCAN+rVV10 first steps from several poses in our DFT code, 5 runs (79 atoms): 534 to 1,287 s each on 8 vCPUs (AMD EPYC, Intel Xeon).", "r²SCAN+rVV10 relaxation in our DFT code, 4 runs (79 atoms): 584 to 2,172 s each on 8 vCPUs (AMD EPYC, Intel Xeon).", "r²SCAN+rVV10 single point in our DFT code (79 atoms): 981 s on 16 vCPUs (AMD EPYC).", "r²SCAN+rVV10 single point in our DFT code (79 atoms): 358 s on 8 vCPUs (AMD EPYC).", "rev-vdW-DF2 relaxation in our DFT code, 2 runs (79 atoms): 531 to 583 s each on 8 vCPUs (AMD EPYC, Intel Xeon).", "rev-vdW-DF2 single point in our DFT code, 2 runs (79 atoms): 136 to 239 s each on 8 vCPUs (AMD EPYC, Intel Xeon).", "vdW-DF2 relaxation in our DFT code, 2 runs (79 atoms): 718 to 839 s each on 8 vCPUs (AMD EPYC).", "vdW-DF2 single point in our DFT code, 2 runs (79 atoms): 118 to 162 s each on 8 vCPUs (AMD EPYC)."]}